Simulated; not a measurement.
{"series": "recombinative desorption, as the crystal changes (reaction: H* + H* → H₂(g); face: (001)-2×1; cover of the other sites: none; site: the two atoms of one dimer; strain: strained by −1.5% in its plane)", "what_changes": "the crystal", "about": "These values are gathered from the members' own records, and the series may have further members that aren't given here. A pair of members is compared in the methods that have both. The methods disagree on it if two put it in opposite orders, each by more than any stated margin, and it's otherwise too close to tell if one is within that margin. Signs are counted likewise. A percentage is null where the mean size is within the margin. Agreement between methods doesn't show that they're right.", "quantities": [{"quantity": "the barrier from the lowest earlier minimum on the surface to the saddle, in eV", "methods_and_checks": ["Plane-wave PAW DFT on slabs in the DFT code, with no zero-point terms. A learned potential proposed the structures, r²SCAN+rVV10 converged them, and any other method is a single point on those. This sort of step missed our check against measurements. Against 6 measured barriers to the desorption of H₂ from Si, Ge and diamond, and of HCl and HBr from Ge, with zero-point terms added and the lowest of our mechanisms for each, r²SCAN+rVV10 was off by 0.33 eV on average (15% of their mean size), and too high in 4. On the same structures the error was 0.34 eV (15%) in HSE06-D3(BJ), 0.43 eV (19%) in rev-vdW-DF2, 0.49 eV (21%) in RPBE. Of 8 differences over 0.3 eV between those cases, r²SCAN+rVV10 had the right sign in 8, and was off by 0.63 eV (39%) on average. Most of the references rest on desorption peaks with an assumed prefactor, and are uncertain by about 15%. The largest misses, on diamond, are each for one mechanism. RPBE has no dispersion term, so can put a state that dispersion binds, as it does a large adsorbed molecule, far too high. The methods' agreement is therefore also counted without it."], "members": [{"member": "Ge, at the two atoms of one dimer (Ge–H and Ge–H)", "note": "Its own record lists a doubt.", "r²SCAN+rVV10": 1.97, "HSE06-D3(BJ)": 1.98, "rev-vdW-DF2": 1.7, "RPBE": 1.74}, {"member": "Si, at the two atoms of one dimer (Si–H and Si–H)", "r²SCAN+rVV10": 2.46, "HSE06-D3(BJ)": 2.43, "rev-vdW-DF2": 2.31, "RPBE": 2.31}], "agreement": {"margin": 0.03, "all methods but RPBE": {"on_each_member's_sign": {"agree": 2, "disagree": 0}, "on_each_pair's_order": {"agree": 1, "disagree": 0}}, "all methods": {"on_each_member's_sign": {"agree": 2, "disagree": 0}, "on_each_pair's_order": {"agree": 1, "disagree": 0}}, "HSE06-D3(BJ) against r²SCAN+rVV10": {"on_each_member's_sign": {"agree": 2, "disagree": 0}, "on_each_pair's_order": {"agree": 1, "disagree": 0}, "mean_difference": -0.01, "mean_absolute_difference_as_percent_of_the_mean_size": 0.9, "mean_absolute_difference_in_changes_between_members_as_percent_of_their_mean_size": 8.2}, "rev-vdW-DF2 against r²SCAN+rVV10": {"on_each_member's_sign": {"agree": 2, "disagree": 0}, "on_each_pair's_order": {"agree": 1, "disagree": 0}, "mean_difference": -0.21, "mean_absolute_difference_as_percent_of_the_mean_size": 9.5, "mean_absolute_difference_in_changes_between_members_as_percent_of_their_mean_size": 24.5}, "RPBE against r²SCAN+rVV10": {"on_each_member's_sign": {"agree": 2, "disagree": 0}, "on_each_pair's_order": {"agree": 1, "disagree": 0}, "mean_difference": -0.19, "mean_absolute_difference_as_percent_of_the_mean_size": 8.6, "mean_absolute_difference_in_changes_between_members_as_percent_of_their_mean_size": 16.3}}}, {"quantity": "the largest rise on the whole way from the reactants to the products, any desorption included, in eV", "methods_and_checks": ["Plane-wave PAW DFT on slabs in the DFT code, with no zero-point terms. A learned potential proposed the structures, r²SCAN+rVV10 converged them, and any other method is a single point on those. This sort of step missed our check against measurements. Against 6 measured barriers to the desorption of H₂ from Si, Ge and diamond, and of HCl and HBr from Ge, with zero-point terms added and the lowest of our mechanisms for each, r²SCAN+rVV10 was off by 0.33 eV on average (15% of their mean size), and too high in 4. On the same structures the error was 0.34 eV (15%) in HSE06-D3(BJ), 0.43 eV (19%) in rev-vdW-DF2, 0.49 eV (21%) in RPBE. Of 8 differences over 0.3 eV between those cases, r²SCAN+rVV10 had the right sign in 8, and was off by 0.63 eV (39%) on average. Most of the references rest on desorption peaks with an assumed prefactor, and are uncertain by about 15%. The largest misses, on diamond, are each for one mechanism. RPBE has no dispersion term, so can put a state that dispersion binds, as it does a large adsorbed molecule, far too high. The methods' agreement is therefore also counted without it."], "members": [{"member": "Ge, at the two atoms of one dimer (Ge–H and Ge–H)", "note": "Its own record lists a doubt.", "r²SCAN+rVV10": 1.97, "HSE06-D3(BJ)": 1.98, "rev-vdW-DF2": 1.7, "RPBE": 1.74}, {"member": "Si, at the two atoms of one dimer (Si–H and Si–H)", "r²SCAN+rVV10": 2.46, "HSE06-D3(BJ)": 2.43, "rev-vdW-DF2": 2.31, "RPBE": 2.31}], "agreement": {"margin": 0.03, "all methods but RPBE": {"on_each_member's_sign": {"agree": 2, "disagree": 0}, "on_each_pair's_order": {"agree": 1, "disagree": 0}}, "all methods": {"on_each_member's_sign": {"agree": 2, "disagree": 0}, "on_each_pair's_order": {"agree": 1, "disagree": 0}}, "HSE06-D3(BJ) against r²SCAN+rVV10": {"on_each_member's_sign": {"agree": 2, "disagree": 0}, "on_each_pair's_order": {"agree": 1, "disagree": 0}, "mean_difference": -0.01, "mean_absolute_difference_as_percent_of_the_mean_size": 0.9, "mean_absolute_difference_in_changes_between_members_as_percent_of_their_mean_size": 8.2}, "rev-vdW-DF2 against r²SCAN+rVV10": {"on_each_member's_sign": {"agree": 2, "disagree": 0}, "on_each_pair's_order": {"agree": 1, "disagree": 0}, "mean_difference": -0.21, "mean_absolute_difference_as_percent_of_the_mean_size": 9.5, "mean_absolute_difference_in_changes_between_members_as_percent_of_their_mean_size": 24.5}, "RPBE against r²SCAN+rVV10": {"on_each_member's_sign": {"agree": 2, "disagree": 0}, "on_each_pair's_order": {"agree": 1, "disagree": 0}, "mean_difference": -0.19, "mean_absolute_difference_as_percent_of_the_mean_size": 8.6, "mean_absolute_difference_in_changes_between_members_as_percent_of_their_mean_size": 16.3}}}, {"quantity": "the reaction energy, in eV", "methods_and_checks": ["Plane-wave PAW DFT on slabs in the DFT code, with no zero-point terms. A learned potential proposed the structures, r²SCAN+rVV10 converged them, and any other method is a single point on those. This sort of step missed our check against measurements. Against 6 measured barriers to the desorption of H₂ from Si, Ge and diamond, and of HCl and HBr from Ge, with zero-point terms added and the lowest of our mechanisms for each, r²SCAN+rVV10 was off by 0.33 eV on average (15% of their mean size), and too high in 4. On the same structures the error was 0.34 eV (15%) in HSE06-D3(BJ), 0.43 eV (19%) in rev-vdW-DF2, 0.49 eV (21%) in RPBE. Of 8 differences over 0.3 eV between those cases, r²SCAN+rVV10 had the right sign in 8, and was off by 0.63 eV (39%) on average. Most of the references rest on desorption peaks with an assumed prefactor, and are uncertain by about 15%. The largest misses, on diamond, are each for one mechanism. RPBE has no dispersion term, so can put a state that dispersion binds, as it does a large adsorbed molecule, far too high. The methods' agreement is therefore also counted without it."], "members": [{"member": "Ge, at the two atoms of one dimer (Ge–H and Ge–H)", "note": "Its own record lists a doubt.", "r²SCAN+rVV10": 1.22, "HSE06-D3(BJ)": 1.19, "rev-vdW-DF2": 0.8, "RPBE": 0.66}, {"member": "Si, at the two atoms of one dimer (Si–H and Si–H)", "r²SCAN+rVV10": 2.06, "HSE06-D3(BJ)": 2.01, "rev-vdW-DF2": 1.79, "RPBE": 1.63}], "agreement": {"margin": 0.03, "all methods but RPBE": {"on_each_member's_sign": {"agree": 2, "disagree": 0}, "on_each_pair's_order": {"agree": 1, "disagree": 0}}, "all methods": {"on_each_member's_sign": {"agree": 2, "disagree": 0}, "on_each_pair's_order": {"agree": 1, "disagree": 0}}, "HSE06-D3(BJ) against r²SCAN+rVV10": {"on_each_member's_sign": {"agree": 2, "disagree": 0}, "on_each_pair's_order": {"agree": 1, "disagree": 0}, "mean_difference": -0.04, "mean_absolute_difference_as_percent_of_the_mean_size": 2.4, "mean_absolute_difference_in_changes_between_members_as_percent_of_their_mean_size": 2.4}, "rev-vdW-DF2 against r²SCAN+rVV10": {"on_each_member's_sign": {"agree": 2, "disagree": 0}, "on_each_pair's_order": {"agree": 1, "disagree": 0}, "mean_difference": -0.345, "mean_absolute_difference_as_percent_of_the_mean_size": 21.0, "mean_absolute_difference_in_changes_between_members_as_percent_of_their_mean_size": 17.9}, "RPBE against r²SCAN+rVV10": {"on_each_member's_sign": {"agree": 2, "disagree": 0}, "on_each_pair's_order": {"agree": 1, "disagree": 0}, "mean_difference": -0.495, "mean_absolute_difference_as_percent_of_the_mean_size": 30.2, "mean_absolute_difference_in_changes_between_members_as_percent_of_their_mean_size": 15.5}}}]}